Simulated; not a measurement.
{"formula": "Ni5Sb", "space_group": "Cmme", "property": "relaxed structure and formation energy", "method": {"name": "r²SCAN", "program": "dft", "known_error": "On magnetic metals in our tests, it missed measured formation enthalpies by 0.08 eV per atom and volumes by 2% on average. Its competing phases and elements may have used any of our builds. Put on one zero, their energies agreed within 0.13 meV per atom in nine of ten, but about one magnetic run in fifty ended in another state."}, "notes": ["A learned potential took the relaxation's first steps, and DFT finished it. No distortion of lower symmetry was looked for, except any that an order of spins or orbitals brings, so the crystal may be unstable against one.", "The values with spin–orbit coupling rest on a further run, with no atom moved and the spins started along c. All the others leave it out.", "The hull is built from a list of measured and predicted phases of these elements, in the same method. Most of those were relaxed by a learned potential and then loosely by DFT, which in a few left the potential's cell as it was.", "In our tests the cohesive energies of 22 transition metals missed by 0.4 eV per atom on average, and a compound carries its elements' errors in proportion.", "The states at the Fermi level are averaged over about 0.1 eV.", "A label such as Ni1 counts that element's sites, in the structure's order.", "The formation energy is relative to ferromagnetic fcc Ni and rhombohedral Sb."], "caution": "Some of these results are doubtful; see the notes after them.", "values": {"formation_energy_eV_per_atom": -0.031, "energy_above_hull_meV_per_atom": 54, "cohesive_energy_eV_per_atom": 4.33, "band_gap_eV": 0.0, "states_at_fermi_level_per_eV_per_atom": 1.11, "unenhanced_sommerfeld_coefficient_mJ_per_K2_per_mol_of_atoms": 2.61, "density_g_per_cm3": 9.67, "volume_Å3_per_atom": 11.89, "magnetic_order": "antiferromagnetic", "kind_of_order_is_decided_in_this_method": false, "net_moment_μB_per_formula_unit": 0.0, "formation_energy_with_spin_orbit_eV_per_atom": -0.028, "band_gap_with_spin_orbit_eV": 0.0, "states_at_fermi_level_with_spin_orbit_per_eV_per_atom": 1.1, "dimensions_of_bonding": 3, "is_polar": false, "nearest_neighbours_Å": {"Ni–Ni": 2.43, "Ni–Sb": 2.56}, "neighbours": {"Ni1": "4 Sb at 2.56 Å and 8 Ni (2 at 2.57, 4 at 2.61 and 2 at 2.69 Å) [cuboctahedron]", "Ni2": "9 Ni (1 at 2.45, 4 at 2.54 and 4 at 2.61 Å) and 3 Sb (2 at 2.57 and 1 at 2.74 Å) [cuboctahedron]", "Ni3": "11 Ni at 2.45 to 2.57 Å and 1 Sb at 2.62 Å [cuboctahedron]", "Ni4": "10 Ni at 2.43 to 2.69 Å and 2 Sb at 2.58 Å [cuboctahedron]", "Sb": "12 Ni at 2.56 to 2.74 Å [cuboctahedron]"}, "shortest_distances_of_other_pairs_Å": {"Sb–Sb": 3.69}, "lowest_mixture_of_other_formulas": [{"formula": "Ni", "share_of_atoms": 0.667}, {"formula": "NiSb", "space_group": "P6_3/mmc", "share_of_atoms": 0.333, "formation_energy_eV_per_atom": -0.255, "structure_is_from": "the Materials Project"}], "energy_above_that_mixture_meV_per_atom": 54}, "structure": {"cell": {"a": 5.132, "b": 7.117, "c": 7.81}, "sites": [["Ni", "4a", 0.25, 0, 0], ["Ni", "4g", 0, 0.25, 0.181], ["Ni", "4g", 0, 0.25, 0.4948], ["Ni", "8l", 0.25, 0, 0.3447], ["Sb", "4g", 0, 0.25, 0.83]], "relaxed_in": "r²SCAN", "before_relaxation": {"source": "a calculated one from the Alexandria database", "space_group": "Cmme", "cell": {"a": 5.205, "b": 7.144, "c": 7.897}, "sites": [["Ni", "4a", 0.25, 0, 0], ["Ni", "4g", 0, 0.25, 0.1796], ["Ni", "4g", 0, 0.25, 0.4952], ["Ni", "8l", 0.25, 0, 0.3438], ["Sb", "4g", 0, 0.25, 0.8282]]}}, "notes_on_the_results": {"notes": ["Another structure of this formula, one from Alexandria in space group C2/m, lies 1 meV per atom below the crystal, which counts as a tie, and has nearly the same volume.", "The magnetic order is undecided, since the lowest states are too close to rank with confidence. DFT often gives a metal weak moments that the real one lacks, so this one's may not be real."]}, "run_times": {"relaxation_and_ground_state": ["The learned potential PET-OMat, first guess at the structure, which DFT may not use (12 atoms): 7 s on 4 vCPUs (AMD EPYC).", "r²SCAN single point, 2 runs (12 atoms): 21 s (72 k-points, spin-polarised) and 22 s (405 k-points, light settings) on 4 vCPUs (AMD EPYC).", "r²SCAN single point, 29 runs (spin-polarised): from 11 s (12 atoms, 405 k-points, light settings) to 95 s (24 atoms, 200 k-points, light settings) on 16 vCPUs (AMD EPYC), summing to 17 min.", "r²SCAN relaxation, 3 runs (spin-polarised): from 21 s (12 atoms, 288 k-points, 5 steps) to 1.7 min (24 atoms, 384 k-points, 4 steps) on 16 vCPUs (AMD EPYC), summing to 2.6 min.", "r²SCAN single point, 8 runs (24 atoms, 200 k-points, spin-polarised, light settings): 91 s to 4.4 min each on 16 vCPUs (AMD EPYC), summing to 21 min.", "r²SCAN single point (12 atoms, 405 k-points, spin-polarised, light settings): 4.0 min on 32 vCPUs (AMD EPYC).", "r²SCAN single point with band energies (24 atoms, 384 k-points, bands at 182 k-points, spin-polarised): 2.1 min on 16 vCPUs (AMD EPYC).", "r²SCAN single point with density of states (24 atoms, 96 k-points, 768-point k-mesh for the density of states, spin-polarised): 66 s on 16 vCPUs (AMD EPYC).", "r²SCAN+SOC single point with density of states (24 atoms, 96 k-points, 768-point k-mesh for the density of states): 4.4 min on 16 vCPUs (AMD EPYC).", "Together these used 15 vCPU-hours."]}}